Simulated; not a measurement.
{"formula": "MgRhPuO6", "space_group": "P-31c", "property": "magnetic ground state among collinear orders", "method": {"name": "r²SCAN", "program": "dft", "known_error": "On compounds of Ce, Yb and the actinides in our tests, it told rightly whether a magnet has a net moment or is an antiferromagnet in 29 of 41, and gave moments to 30 of 43 that have no magnetic order."}, "notes": ["The moments are spins alone, and a site's is that within a sphere whose radius is about 0.4 of its atom's shortest bond.", "The values with spin–orbit coupling rest on a further run, with no atom moved and the spins started along c. All the others leave it out. A small change in an actinide's spin doesn't show that the coupling matters little.", "A partly filled 5f shell has several states in r²SCAN, and a calculation can end in one that is up to 0.1 eV per atom above the lowest, with another gap and another ranking of the magnetic orders.", "The moments on plutonium are the spins alone, without the orbital moment, which opposes the spin and is usually as large or larger. The real moments on plutonium, and their order, may be quite different, or they may vanish.", "r²SCAN puts the filled 5f levels of plutonium too high and the empty ones too low, so the real gap may be much wider than r²SCAN's, as it was by 1.5 to 2 eV in our tests of three dioxides."], "caution": "Some of these results are doubtful; see the notes after them.", "values": {"magnetic_order": "antiferromagnetic", "kind_of_order_is_decided_in_this_method": false, "net_moment_μB_per_formula_unit": 0.0, "site_moments_μB": {"Rh": [0.07, -0.07], "Pu": [1.32, -1.32], "O": [0.08, -0.08]}, "with_spin_orbit": {"sizes_of_spin_moments_μB": {"Pu": 1.16}}, "without_it_on_the_same_k_points": {"sizes_of_spin_moments_μB": {"Pu": 1.32}}, "list_of_orders": [{"order": "the ground state's order (spins opposed in none of the Pu–Pu pairs at 5.09 Å and all at 5.50 Å)", "energy_meV_per_magnetic_atom": -0.1}, {"order": "spins opposed in none of the Pu–Pu pairs at 5.09 Å and half at 5.50 Å", "energy_meV_per_magnetic_atom": -0.1}, {"order": "parallel spins", "energy_meV_per_magnetic_atom": 0}, {"order": "spins opposed in 2/3 of the Pu–Pu pairs at 5.09 Å and 2/3 at 5.50 Å", "energy_meV_per_magnetic_atom": 0.6}]}, "structure": {"cell": {"a": 5.094, "c": 9.292}, "sites": [["Mg", "2b", 0, 0, 0], ["Rh", "2c", "1/3", "2/3", 0.25], ["Pu", "2d", "2/3", "1/3", 0.25], ["O", "12i", 0.0032, 0.3398, 0.1304]], "relaxed_in": "r²SCAN", "starting_structure": "a calculated one from the Alexandria database"}, "ground_state": {"method": "r²SCAN", "program": "dft", "energy_above_hull_meV_per_atom": 66}, "notes_on_the_results": {"notes": ["By their coarse meshes of k-points, the list's energies can be several meV off.", "The lowest orders that were compared lie within 1 meV per magnetic atom of each other, so in this method the crystal would order only below about 10 K, if at all, unless other pairs of spins couple more strongly.", "The magnetic order is undecided, since the lowest states are too close to rank with confidence. One of them has a net moment of 1.0 μB per formula unit, and the values are for another. Spins are parallel out to 5.09 Å, and opposed in all of the Pu–Pu pairs at 5.50 Å and in all at 7.50 Å. The spins form alternating (001) layers, 4.6 Å apart.", "This is the lowest state found from seven collinear starts. The list's distances and energies, per Pu, are from rougher runs with fewer k-points, on the structure relaxed from parallel spins. With the full k-points, and relaxed only where that promised a gain, this state lies 0.1 meV per Pu below parallel spins. Relaxing this order promised next to no gain, so its structure is the one to which the parallel start relaxed. In the rougher runs, an opposed order at +0.6 meV per Pu has a gap in r²SCAN that is 0.15 eV wider than parallel spins'. The list leaves out further states, from +0.6 up."]}}